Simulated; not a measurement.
{"formula": "CsPt2Se3", "space_group": "R-3m", "property": "Seebeck coefficient against doping and temperature", "of": {"carriers": "electrons"}, "method": {"name": "Boltzmann equation at a constant relaxation time, on HSE06's bands with spin–orbit coupling, as our own script fitted them to its levels and r²SCAN's", "program": "The DFT code and BoltzTraP2 26.3.1", "known_error": "In our only tests with gaps over 1 eV in r²SCAN, on three oxides and TiCoSb, whose gaps reach 2.2 eV, it fell short of all 14 measured coefficients, typically by a third."}, "notes": ["BoltzTraP2 interpolated the bands from 142 k-points that symmetry leaves distinct, and misses further points near the edges by about 2 meV.", "Each mass is that of one parabolic band with as many electrons and the same conductivity or Seebeck coefficient.", "The values without an axis are for grains of all orientations side by side.", "While one sign of carrier conducts, the coefficient depends on how the relaxation time changes with energy, and not on its length. The second set of values has scattering in proportion to the density of states, which in doped crystals missed measurements by more, nearly always falling short, and sometimes had the wrong sign.", "The highest power factor is sought among the dopings of 10¹⁷ to 10²¹ per cm³ that give the coefficient the carriers' own sign, and leave the Fermi level within 0.5 eV of the gap.", "Doping only moves the Fermi level in the static crystal's bands, which is crude at 10²¹ per cm³. Phonon drag and polarons are left out, and whether the crystal can be so doped or so heated isn't calculated.", "The remaining notes are on the crystal's structure and ground state.", "The gap in r²SCAN+rVV10 is typically 20 to 30% too narrow, by our tests.", "With spin–orbit coupling a gap in r²SCAN+rVV10 is usually too narrow, so it needn't be nearer the real one than the gap without."], "caution": "Some of these results are doubtful; see the notes after them.", "structure": {"cell": {"a": 7.399, "c": 21.166}, "sites": [["Cs", "6c", 0, 0, 0.1995], ["Pt", "3a", 0, 0, 0], ["Pt", "9e", 0.5, 0, 0], ["Se", "18h", 0.1624, 0.8376, 0.6075]], "relaxed_in": "r²SCAN+rVV10", "starting_structure": "a calculated one from the Materials Project"}, "values": {"net_doping_per_cm3": [1e+18, 1e+19, 1e+20, 1e+21], "seebeck_coefficient_microvolt_per_K": {"300 K": [-489, -294, -122, -31], "600 K": [-583, -385, -198, -57], "900 K": [-636, -438, -245, -80]}, "seebeck_coefficient_with_scattering_by_density_of_states_microvolt_per_K": {"300 K": [-435, -242, -81, 2], "600 K": [-524, -328, -143, -14], "900 K": [-576, -378, -186, -37]}, "seebeck_coefficient_by_axis_microvolt_per_K": {"a": {"300 K": [-490, -295, -123, -32], "600 K": [-584, -387, -199, -60], "900 K": [-638, -441, -248, -84]}, "c": {"300 K": [-486, -291, -118, -24], "600 K": [-575, -378, -189, -39], "900 K": [-622, -424, -230, -52]}}, "conductivity_over_relaxation_time_1e18_per_ohm_m_s": {"300 K": [0.067, 0.67, 6.4, 46], "600 K": [0.062, 0.61, 5.9, 43], "900 K": [0.055, 0.55, 5.3, 39]}, "conductivity_over_relaxation_time_by_axis_1e18_per_ohm_m_s": {"a": {"300 K": [0.084, 0.84, 8.1, 60], "600 K": [0.078, 0.78, 7.5, 56], "900 K": [0.07, 0.7, 6.8, 52]}, "c": {"300 K": [0.033, 0.33, 3.1, 19], "600 K": [0.029, 0.29, 2.7, 17], "900 K": [0.025, 0.25, 2.3, 15]}}, "undoped_seebeck_coefficient_microvolt_per_K": {"900 K": -644}, "undoped_seebeck_coefficient_with_scattering_by_density_of_states_microvolt_per_K": {"900 K": -876}, "undoped_seebeck_coefficient_by_axis_microvolt_per_K": {"a": {"900 K": -629}, "c": {"900 K": -731}}, "undoped_conductivity_over_relaxation_time_1e18_per_ohm_m_s": {"900 K": 0.00089}, "undoped_conductivity_over_relaxation_time_by_axis_1e18_per_ohm_m_s": {"a": {"900 K": 0.0012}, "c": {"900 K": 0.00038}}, "undoped_carriers_of_each_sign_per_cm3": {"900 K": 1.4e+16}, "fermi_level_above_the_conduction_band_bottom_eV": {"300 K": [-0.08, -0.02, 0.07, 0.3], "600 K": [-0.22, -0.1, 0.04, 0.29], "900 K": [-0.39, -0.21, -0.01, 0.27]}, "conductivity_mass_in_electron_masses": {"300 K": [0.42, 0.42, 0.44, 0.61], "600 K": [0.46, 0.46, 0.48, 0.65], "900 K": [0.51, 0.51, 0.53, 0.72]}, "seebeck_mass_in_electron_masses": {"300 K": [0.97, 0.97, 0.99, 1.0], "600 K": [1.0, 1.0, 1.0, 0.97], "900 K": [1.0, 1.0, 1.0, 0.92]}, "highest_power_factor_over_relaxation_time_1e10_W_per_m_K2_s": {"300 K": 9.5, "600 K": 25, "900 K": 38}, "doping_at_that_power_factor_per_cm3": {"300 K": 8e+19, "600 K": 2e+20, "900 K": 3e+20}, "seebeck_coefficient_at_that_power_factor_microvolt_per_K": {"300 K": -134, "600 K": -146, "900 K": -162}, "gap_of_these_bands_eV": 1.59}, "ground_state": {"method": "r²SCAN+rVV10", "program": "dft", "energy_above_hull_meV_per_atom": 0, "magnetic_order": "none"}, "notes_on_the_results": {"notes": ["The bands are r²SCAN's, corrected by a fit to HSE06's own levels at 34 k-points. Near the edges the fit misses a point that is left out of it by about 8 meV, on average.", "The bands have a gap of 1.59 eV, against a gap of 1.03 eV in r²SCAN with spin–orbit coupling.", "Within 0.3 eV of their bottom, the conduction bands have minima at the zone-boundary point k = (0, 0.5, 1) (3 valleys). Here k is in the reciprocal axes of the conventional cell. Valleys with a barrier of under 15 meV between them count as one.", "The undoped values hang on the gap, and the coefficient above all on the assumption that electrons and holes have the same relaxation time. At 900 K they hold only for a perfect crystal, since a real one's defects can outnumber so few carriers. At 900 K the coefficient can be tens of μV/K off, since the sums count no state over 18 kT from the Fermi level. At 300 and 600 K the gap is too wide for the sums to give them."]}, "run_times": {"this_property": ["r²SCAN single point, 2 runs (12 atoms): 9 s (3×3×3 k-mesh) and 18 s (5×5×5 k-mesh) on 4 vCPUs (AMD EPYC).", "r²SCAN single point with band energies, 2 runs (12 atoms, 3×3×3 k-mesh): 12 s (bands at 16 k-points) and 17 s (bands at 40 k-points) on 4 vCPUs (AMD EPYC).", "r²SCAN+SOC single point with band energies, 5 runs (12 atoms, 3×3×3 k-mesh): from 6 s (bands at 4 k-points) to 39 s (bands at 81 k-points) on 16 vCPUs (AMD EPYC), summing to 95 s.", "Gaussian-process model of a hybrid's correction to the bands, 3 runs: 1 to 2 s each on 4 vCPUs (Intel Xeon), summing to 4 s.", "HSE06+SOC single point with band energies, 4 runs (12 atoms, 16 k-points, light settings): from 87 s (bands at 6 k-points) to 2.0 min (bands at 9 k-points) on 32 vCPUs, summing to 6.6 min.", "BoltzTraP2, band interpolation and Boltzmann transport (12 atoms, 12 bands, 142 irreducible k-points): 4 s on 4 vCPUs (Intel Xeon).", "BoltzTraP2, band interpolation and search for valleys (12 atoms, 12 bands, 142 irreducible k-points): 2 s on 4 vCPUs (Intel Xeon).", "Together these used 4.0 vCPU-hours."]}}